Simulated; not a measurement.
{"formula": "In3AlP4", "space_group": "P-43m", "property": "point defect", "of": {"defect": "Si on Al's site"}, "method": {"name": "r²SCAN supercell at one k-point, searched from several starting structures in PBEsol, corrected for its size, and set against HSE06's band edges", "program": "VASP 6.6.1, with our DFT code for the band edges and the permittivity, and pydefect 0.10.1 for the correction", "known_error": "Twenty donors' levels were 0.15 eV from measured ones on average, but the seven deeper than 0.1 eV were 0.4 off and the worst 1.4; formation energies were 0.5 eV off for Schottky and Frenkel pairs, nearly all in halides, and a like calculation of neutral oxygen vacancies was 0.8 eV off."}, "notes": ["Only the nearest neighbours are listed, so longer bonds may be left out.", "The remaining notes are on the crystal's structure and ground state.", "The gap in r²SCAN is typically 20 to 30% too narrow, by our tests."], "caution": "Some of these results are doubtful; see the notes after them.", "values": {"host_band_gap_eV": 2.0, "stable_charges": [1, 0], "transition_levels": [{"charges": "+1/0", "above_valence_band_eV": 1.99, "below_conduction_band_eV": 0.02, "kind": "shallow donor"}], "formation_energy_with_fermi_level_at_valence_band_top_eV": {"+1": -0.86, "0": 1.13, "-1": 3.72}, "formation_energy_with_fermi_level_in_mid_gap_eV": 0.15, "growth_for_these_energies": {"favours_the_defect": "most", "chemical_potentials_from_elements_at_0_K_eV": {"Si": 0.0, "Al": -1.13}, "in_equilibrium_with": ["the phases into which the crystal would decompose, in its place", "solid InP from the Materials Project", "solid SiP from the Materials Project"]}}, "structure": {"cell": {"a": 5.793}, "sites": [["In", "3c", 0, 0.5, 0.5], ["Al", "1a", 0, 0, 0], ["P", "4e", 0.2386, 0.2386, 0.2386]], "relaxed_in": "r²SCAN", "starting_structure": "a calculated one from the Alexandria database"}, "ground_state": {"method": "r²SCAN", "program": "our DFT code", "energy_above_hull_meV_per_atom": 9, "magnetic_order": "none"}, "notes_on_the_results": {"notes": ["Charges from +1 to −3 were calculated, in a supercell of 48 atoms whose images lie 10.0 Å apart. There, at one mean-value k-point, away from Γ, VASP relaxed 18 defect structures with PBEsol, and then, with r²SCAN, the best at each charge that the defect held. A relaxation stops, often at its first step in the second functional, once it is predicted to gain under 4 meV more in the first or 8 meV in the second, and that gain is counted. One that runs out of steps may have up to 50 meV left. The size correction (after Kumagai and Oba) uses a static permittivity of 11.7.", "Aligned by the mean electrostatic potential, HSE06's valence-band top lies 0.25 eV below r²SCAN's, and its conduction-band bottom 0.06 eV above r²SCAN's, whose gap is 1.69 eV with the supercell's settings. Unless it is said below, a deep level stays put while those edges move, so its depth changes by that edge's shift.", "The level (+1/0) is shallow: no deeper state of its electron was found by a search that began in PBEsol, and a hydrogen-like model with a calculated band mass of 0.16 free-electron masses binds it by roughly 0.016 eV. No negative state was found to be stable in the gap (though the crossing (+1/−1) lies only 0.28 eV inside the conduction band).", "At a charge of +1, it has 4 P at 2.30 Å, where Al had 4 P at 2.39 Å.", "At a charge of −1 it or the atoms near it can rearrange, but the best such structure that was found misses being stable by 0.58 eV where it comes nearest: it has 3 P at 2.33 Å, where Al had 4 P at 2.39 Å (of which 1 P is now 3.62 Å away), and lies 1.3 Å off the site.", "These energies put the crystal 9 meV per atom above its competing phases of other formulas, which is within the functional's error, so it is taken as level with them, which narrows the chemical potentials' range or fixes them.", "With the Fermi level at the valence-band top, the formation energy is 6.70 eV at a charge of −2 and 9.39 eV at −3. By these runs those charges are never stable, and in a larger cell the defect may not keep them.", "With the Fermi level less than 0.86 eV above the valence-band top its energy is below zero, so it would form until it had pushed the Fermi level back."]}, "run_times": {"this_property": ["Our DFT code, r²SCAN single point (8 atoms, 54 k-points): 5 s on 4 vCPUs (AMD EPYC).", "Our DFT code, HSE06 single point with band energies (8 atoms, 54 k-points, bands at 1 k-point): 16 s on 16 vCPUs (AMD EPYC).", "Our DFT code, r²SCAN single point with band energies (8 atoms, 5×5×5 k-mesh, bands at 4 k-points): 6 s on 4 vCPUs (AMD EPYC).", "Our DFT code, r²SCAN DFPT Γ-point phonons, permittivity and Born charges with their ground state (8 atoms, 5×5×5 k-mesh, further k-points of its own for the field's response): 20 s on 16 vCPUs (AMD EPYC).", "pydefect, finite-size charge corrections, 19 runs: 2 to 3 s each on 4 vCPUs, summing to 45 s.", "Its runs, timed or not, include those on the perfect crystal, and any on an element, but not those behind its hull of competing phases."]}}